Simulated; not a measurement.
{"formula": "SrCO3", "space_group": "Pnma", "property": "the elastic constants, and the bulk, shear and Young's moduli", "method": {"name": "small strains, starting from the crystal as relaxed in optB86b-vdW", "program": "VASP 6.6.1", "run_in": "optB86b-vdW", "as_run": ["VASP strained the relaxed crystal, in optB86b-vdW."], "by_quantity": ["bulk modulus: optB86b-vdW, Hill's mean"], "in_general": "The cell is strained slightly along each independent direction, its atoms are relaxed, and the elastic constants are read from the stresses, in the ground state's own method and magnetic order. The moduli are Hill's means for a dense polycrystal at 0 K. They say how a perfect crystal gives at first, and nothing of when it yields or breaks. Our DFT code, VASP or ABINIT gives the forces and stresses, and our own scripts fit the constants to them. Outside our DFT code they also relax the atoms, and they correct VASP's stress for its cutoff."}, "notes": ["VASP strained the relaxed crystal, in optB86b-vdW."], "values": {"bulk_modulus_in_GPa": 64, "shear_modulus_in_GPa": 32, "Young's_modulus_in_GPa": 82}, "structure": {"cell": {"a": 5.961, "b": 5.126, "c": 8.412}, "sites": [["Sr", "4c", 0.2427, 0.25, 0.0835], ["C", "4c", 0.0889, 0.25, 0.7404], ["O", "4c", 0.0999, 0.25, 0.5867], ["O", "8d", 0.0893, 0.031, 0.818]], "relaxed_in": "optB86b-vdW", "starting_structure": "a measured one from the Crystallography Open Database"}, "notes_on_the_results": {"notes": ["Elastic constants in GPa (atoms relaxed under strains of about 1%, x along a and y in the plane of a and b): C₁₁ = 74.8, C₁₂ = 34.0, C₁₃ = 45.3, C₂₂ = 155, C₂₃ = 57.9, C₃₃ = 106, C₄₄ = 37.9, C₅₅ = 35.3, C₆₆ = 27.0.", "A polycrystal, by Hill's mean: bulk modulus 64.4 GPa, shear modulus 31.9 GPa, Young's modulus 82.2 GPa, Poisson's ratio 0.29."]}, "run_times": {"this_calculation": ["The learned potential PET-OMat, finite-difference Hessian to precondition DFT's relaxation, 7 runs (20 atoms): 10 to 13 s each on 4 vCPUs (Intel Xeon), summing to 82 s.", "VASP, optB86b-vdW relaxation in a fixed cell for the elastic constants, 7 runs (20 atoms, 72 k-points): from 3.0 min (3 steps) to 6.7 min (4 steps) on 32 vCPUs, summing to 29 min.", "Together these used 15 vCPU-hours."]}}